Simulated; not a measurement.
{"formula": "YAgSe2", "space_group": "P3m1", "property": "orbital make-up of the electronic states", "method": {"name": "r²SCAN+rVV10, with Löwdin's projections of the states", "program": "our DFT code", "known_error": "In our tests on 61 crystals, our DFT code and VASP agreed within 0.05 eV on a centre and 1 point on a share nine times in ten, but another choice of orbitals often changes a share by 10 to 60% of itself, and typically moves a centre by 0.1 eV, or by 0.3 for an early metal's d and 0.7 for a metal's p."}, "notes": ["Our DFT code projects the states on free atoms' orbitals, made orthogonal by Löwdin's method, and our own script averages over energy, so counts and shares are approximate.", "A shell's centre is the mean energy of the middle 80% of its filled states, over all its element's atoms, and its marks are the means around their 10% and 90% points. Its count includes its share of the bonds, so a formally empty shell has one too.", "Energies are from the valence-band top, and states are counted down to −12 eV, or −17 for Y 4d and Se 4p. A shell may have gaps between its marks, so its centre is a mean and needn't be a level. Weight in a distant band can pull a mark far out, and the centre too.", "The shares of the highest filled and the lowest empty state are means over any states that are degenerate with them. Those within 0.3 eV can differ, since a flatter band nearby can outweigh that state.", "The rest of the states lies in shells that aren't named, such as most elements' outer s, or in no orbital, as between the atoms. Most metals' empty p shells aren't projected on, so their neighbours' counts and shares take in part of that weight.", "The d shell of Y is wide enough to take in part of the neighbours' states, so its weight in the filled states can be too high.", "These states are calculated without spin–orbit coupling, which would split Se 4p.", "The remaining notes are on the crystal's structure and ground state.", "r²SCAN+rVV10 puts Cu's and Ag's filled d levels too high, so such a compound's gap is typically 0.6 to 1.1 eV too narrow, and can close."], "caution": "The crystal's structure or ground state is in some doubt; see the notes after the results.", "values": {"filled_shells": {"Ag 4d": {"electrons_per_atom": 9.8, "centre_eV": -3.35, "lower_mark_eV": -4.4, "upper_mark_eV": -1.5}, "Y 4d": {"electrons_per_atom": 1.8, "centre_eV": null, "lower_mark_eV": null, "upper_mark_eV": -1.2}, "Se 4p": {"electrons_per_atom": 4.8, "centre_eV": -2.45, "lower_mark_eV": -4.5, "upper_mark_eV": -0.8}}, "shares_within_0.3_eV_of_the_valence_band_top_percent": {"Se 4p": 75, "Ag 4d": 19, "Y 4d": 3, "the rest": 3}, "shares_within_0.3_eV_of_the_conduction_band_bottom_percent": {"Y 4d": 74, "Se 4p": 9, "Ag 4d": 2, "the rest": 15}, "shares_of_the_highest_filled_state_percent": {"Se 4p": 80, "Ag 4d": 18, "the rest": 1}, "shares_of_the_lowest_empty_state_percent": {"Y 4d": 80, "Se 4p": 7, "Ag 4d": 2, "the rest": 11}}, "structure": {"cell": {"a": 4.176, "c": 6.877}, "sites": [["Ag", "1a", 0, 0, 0], ["Y", "1b", "1/3", "2/3", 0.4143], ["Se", "1a", 0, 0, 0.6263], ["Se", "1c", "2/3", "1/3", 0.1753]], "relaxed_in": "r²SCAN+rVV10", "starting_structure": "a calculated one from the Open Quantum Materials Database"}, "ground_state": {"method": "r²SCAN+rVV10", "program": "our DFT code", "energy_above_hull_meV_per_atom": 33, "magnetic_order": "none"}, "notes_on_the_results": {"notes": ["Part of Y 4d lies far down, among the s bands, which pull its lower mark down to −11.0 eV, and can pull its centre too, which comes out at −3.24 eV, so neither is given as a value.", "The remaining notes are on the crystal's structure and ground state.", "The crystal lies 33 meV per atom above another structure of this formula, one built by analogy with a form of YAgTe₂, in space group P-42_1m.", "Another structure of this formula, one from the Materials Project in space group P2_12_12_1, lies 21 meV per atom below the crystal."]}, "run_times": {"this_property": ["Our DFT code, r²SCAN+rVV10 single point with density of states (4 atoms, 196 k-points, 1,800-point k-mesh for the density of states): 33 s on 4 vCPUs (Intel Xeon)."]}}